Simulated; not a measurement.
{"film": "amorphous InGaZnO₄", "defect": "one added H", "method": "Plane-wave PAW DFT in VASP 6.6.1, with the potentials In_d, Ga_d_GW, Zn, O and H, at 450 eV, in a periodic amorphous cell of about 72 metal atoms, made self-consistent at the one k-point (¼, ¼, ¼). Each run begins with a rough one in PBEsol, which in a charged cell gives a BRMIX warning, as it starts from neutral atoms. Every run is a single point at a structure that r²SCAN relaxed in our DFT code, in a cell that a learned potential had quenched. A defect's structure is a minimum from a search about one site. It needn't be the lowest there, nor its charge the stable one. The cell has one defect for about 100 O, and a uniform background cancels any charge. Its O are matched to the perfect film's by the least movement, which also names any vacant site, and a distance from the defect is from the nearest of that site and its H. r²SCAN and LAK are meta-GGAs, and HSE06 is a screened hybrid. A quadrupole coupling, as NMR sees it, is C_Q = eQV_zz/h, where V_zz is the largest principal value in size of the electric field gradient at the nucleus, with the atoms at rest and no spin. η is that tensor's asymmetry, from 0 to 1, and near 1 the sign of C_Q means little. Q is 2.85783 for ²H, −25.58 for ¹⁷O, 772 for ¹¹⁵In, 107 for ⁷¹Ga and 122 for ⁶⁷Zn, in mb (Pyykkö, Mol. Phys. 116, 1328, 2018), the last good to 8%. The cores are frozen, so their polarisation is left out. The atoms described are any H, any hydroxyl's O, the nearest metal to any H on metal and, where electrons are trapped, the nearby metal or pair of metals whose spheres gain most s electrons in r²SCAN. Beside an H, those must also match the metals that hold the electrons in our DFT code. If that leaves no O or no metal, the most changed one is added, which is that within 4 Å whose 1s level the defect moves most, up or down. In, Ga and Zn count as bonded to O within 2.65, 2.35 and 2.5 Å, and to H within 2.45, 2.2 and 2.25, and H to O within 1.3.", "film's_making": "The film is modelled by 8 cubic, periodic and stoichiometric cells of 168 atoms, with no surface and no hydrogen of their own. A learned potential cooled each from a melt, at 10 K/ps from 1,900 to 700 K, at no pressure. r²SCAN relaxed the cells to zero pressure, though a cube keeps a shear stress of about 1 GPa, and aged them: it put a vacancy (neutral, and +2) or a proton at each O, or a hydride beside each metal atom, relaxed, undid that and relaxed again, and kept any form that was over 0.04 eV lower with no O–O or metal–metal bond. A wider search can still find lower ones. A sputtered or ALD film isn't made so, and its structure may differ.", "known_errors": "Against PySCF's r²SCAN with all electrons in 11 small molecules, the gradients at In, Ga and Zn were on average 10 to 12% too small with the usual potentials, and 2 to 4% with semicore ones, which free the next s and p shells. With either they were about 4% too small at O, and 3% too large at H. In four cells of amorphous InGaZnO₄, semicore potentials raised In's by 10%, Ga's by 9% and Zn's by 4%. No value here is corrected for that. In five defects' cells with the usual potentials, a cutoff of 600 eV or four k-points moved an element's in r²SCAN by under 1% on average. No larger cell was tried, and no second code has repeated a film.", "lab_check": "Against seven measured couplings of Zn, Ga and O in crystalline oxides and hydroxides, r²SCAN's median miss was 20%, which misses our bar of 15%, LAK's 20% and HSE06's 18%. r²SCAN's were 20 to 26% too small at three Ga, 43% at the one Zn, and up to 17% too large at three O. With semicore potentials, which we tried afterwards, its median miss was 18%. We found none at In or H, or in a film.", "series": "Quadrupole couplings: added H atoms in amorphous InGaZnO₄", "cell": {"name": "cell 8, site 101", "atoms_with_no_defect": "In24 Ga24 Zn24 O96", "side_Å": 12.92, "film's_density_g/cm³": 5.84}, "charge": "+1", "hydrogen_is": "a hydroxyl", "atoms_within_4_Å_of_the_defect_or_described_below,_by_their_numbers_in_this_cell,_xyz_in_Å": "H 168: 0.00 0.00 0.00; O 101: -0.96 0.18 0.18; O 150: 1.55 -0.81 0.32; Zn 69: -1.07 -1.20 1.71; Ga 40: -2.00 -0.17 -1.34; Zn 59: -0.79 2.68 0.15; O 115: -0.82 -2.86 0.53; In 21: 1.12 -2.79 -0.43; O 80: -1.00 -0.11 -2.88; O 143: -0.29 2.58 -1.67; Ga 46: 3.03 -0.16 -0.55; O 116: 0.46 2.67 1.67; Zn 67: 2.09 -0.93 2.27; O 133: -1.29 0.32 3.14; O 96: 0.46 -1.59 3.10; Zn 62: 0.21 1.54 3.22; O 147: 0.56 -2.51 -2.51; O 74: -2.89 1.39 -1.67; Zn 48: 2.44 2.25 1.68; O 117: 3.42 1.50 0.18; O 119: -3.18 -1.61 -1.38; O 162: 3.05 -0.24 -2.41; O 131: 2.26 0.90 3.12; O 83: -2.95 -2.02 1.71", "about_this_form": ["This form is a minimum in r²SCAN, but not in HSE06. Relaxing it in HSE06 in our DFT code led to another structure, with a move of 0.6 Å and a formation energy about 0.1 eV lower. All values here, HSE06's included, are at r²SCAN's structure.", "A wider search in r²SCAN has since found a lower form at this site and charge.", "The perfect film here is a lower form of the cell, to which the search for this defect led.", "The film doesn't go back once this defect is undone, so its changes include a lasting rearrangement."], "nuclei": [{"nucleus": "²H of atom 168", "is": "a hydroxyl's H", "neighbours_(and_how_many_O_each_metal_has)": "nearest O at 0.992 and 1.77 Å; its O has Ga at 1.88 Å (4 O), Zn at 2.06 Å (5 O)", "C_Q_MHz": {"r²SCAN": 0.218, "LAK": 0.217, "HSE06": 0.219}, "η": {"r²SCAN": 0.03, "LAK": 0.03, "HSE06": 0.03}}, {"nucleus": "¹⁷O of atom 101", "is": "a hydroxyl's O", "neighbours_(and_how_many_O_each_metal_has)": "Ga at 1.88 Å (4 O), Zn at 2.06 Å (5 O); H at 0.992 Å", "from_the_defect_Å": 0.99, "in_the_perfect_film": "Ga at 1.82 Å (4 O), Zn at 1.96 Å (5 O), Zn at 1.98 Å (4 O)", "moved_from_there_Å": 0.53, "in_the_perfect_film_in_r²SCAN": {"C_Q_MHz": 6.0, "η": 0.47}, "C_Q_MHz": {"r²SCAN": -4.74, "LAK": -4.92, "HSE06": -4.83}, "η": {"r²SCAN": 0.5, "LAK": 0.49, "HSE06": 0.51}}, {"nucleus": "⁶⁷Zn of atom 59", "is": "the most changed metal within 4 Å", "neighbours": "O at 1.90, 1.96 and 1.98 Å; nearest metal Zn at 3.14 Å", "from_the_defect_Å": 2.8, "in_the_perfect_film": "O at 1.96, 1.98, 1.98 and 2.25 Å; nearest metal Ga at 3.23 Å", "moved_from_there_Å": 0.44, "in_the_perfect_film_in_r²SCAN": {"C_Q_MHz": 25.9, "η": 0.2}, "C_Q_MHz": {"r²SCAN": 33.6, "LAK": 34.3, "HSE06": 34.0}, "η": {"r²SCAN": 0.63, "LAK": 0.62, "HSE06": 0.66}}], "other_atoms_within_4_Å": {"columns": "the atom (and its neighbours), its distance from the defect in Å, C_Q in MHz in the perfect film in r²SCAN, the same here in r²SCAN, LAK and HSE06, and η here in r²SCAN", "rows": ["O 150 (InGaZn) 1.78 4.47 3.02 2.81 3.11 0.09", "Zn 69 (5 O) 2.34 16.8 -11.9 -12.3 -12.1 0.80", "Ga 40 (4 O) 2.42 -15.0 -2.1 -2.1 -2.3 0.41", "O 115 (In3Zn) 3.02 -2.59 -2.32 -2.20 -2.44 0.75", "In 21 (6 O) 3.04 129 99 98 106 0.20", "O 80 (In2Ga) 3.05 5.51 5.20 4.79 5.42 0.16", "O 143 (InGaZn) 3.09 5.54 5.15 4.72 5.38 0.16", "Ga 46 (4 O) 3.09 -8.9 -5.7 -5.5 -5.8 0.29", "O 116 (InZn3) 3.18 1.43 1.68 1.55 1.81 0.36", "Zn 67 (4 O) 3.23 14.1 -10.3 -10.6 -10.8 0.93", "O 133 (GaZn3) 3.41 2.82 2.81 2.65 2.89 0.53", "O 96 (Zn4) 3.52 3.03 3.07 2.96 3.15 0.42", "Zn 62 (4 O) 3.58 26.5 24.3 24.7 24.6 0.26", "O 147 (In2Ga) 3.60 4.02 4.00 3.71 4.23 0.57", "O 74 (In2Ga) 3.62 4.22 3.94 3.56 4.19 0.23", "Zn 48 (4 O) 3.72 20.4 22.3 22.6 22.6 0.30", "O 117 (Ga2Zn) 3.74 4.54 4.58 4.32 4.74 0.40", "O 119 (InGa2) 3.83 5.45 5.29 4.95 5.50 0.56", "O 162 (InGa2) 3.89 6.07 6.02 5.69 6.15 0.51", "O 131 (Zn5) 3.95 1.51 1.35 1.33 1.38 0.98", "O 83 (InGaZn2) 3.96 -3.61 -3.64 -3.48 -3.75 0.51"]}, "run_times": ["r²SCAN ground state, with core levels and field gradients, in VASP, 2 runs (168 to 169 atoms): 638 to 870 s each on 16 vCPUs (AMD EPYC).", "LAK ground state, with core levels and field gradients, in VASP (169 atoms): 734 s on 16 vCPUs (AMD EPYC).", "HSE06 ground state, with core levels and field gradients, in VASP (169 atoms): 3,730 s on 16 vCPUs (AMD EPYC)."]}